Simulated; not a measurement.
{"formula": "Rb2Y2SnO6", "space_group": "C2/m", "property": "refractive index and optical absorption", "method": {"name": "r²SCAN by independent particles, moved to HSE06's gap, without excitons, local fields, phonons or spin–orbit coupling", "program": "dft", "known_error": "In our tests on 54 crystals with direct gaps over 1.2 eV, it missed the refractive index measured below the gap by 3% on average, while Abbe numbers were about a quarter too high, and absorption near the edge was often only half the measured."}, "notes": ["The remaining notes are on the crystal's structure and ground state.", "The gap in r²SCAN is typically 20 to 30% too narrow, by our tests."], "values": {"refractive_index_at_long_wavelengths": 1.77, "electronic_permittivity": 3.14, "refractive_index_at_589_nm": 1.8, "refractive_index_at_589_nm_by_polarisation": {"perpendicular to the ab plane": 1.74, "along a": 1.83, "along b": 1.83}, "birefringence_at_long_wavelengths": 0.087, "birefringence_at_589_nm": 0.095, "abbe_number": 39, "onset_of_direct_absorption_at_1_per_μm_eV": 5.0, "onset_above_band_gap_eV": 0.27, "onset_of_direct_absorption_at_10_per_μm_eV": 5.54, "direct_absorption_at_589_nm_per_μm": 0, "efficiency_of_an_ideal_solar_cell_0.5_μm_thick_by_direct_absorption_percent": 0.0}, "structure": {"cell": {"a": 5.855, "b": 10.071, "c": 6.883, "beta": 105.94}, "sites": [["Rb", "4g", 0, 0.1662, 0], ["Y", "4h", 0, 0.3346, 0.5], ["Sn", "2c", 0, 0, 0.5], ["O", "4i", 0.2523, 0, 0.3354], ["O", "8j", 0.2074, 0.158, 0.6646]], "relaxed_in": "r²SCAN", "starting_structure": "a calculated one from the Alexandria database"}, "ground_state": {"method": "r²SCAN", "program": "dft", "energy_above_hull_meV_per_atom": 54, "magnetic_order": "none"}, "notes_on_the_results": {"notes": ["Every transition is moved up by 0.94 eV, which makes the least direct gap 4.92 eV, as in HSE06. The band gap in HSE06 is 4.73 eV, and without phonons nothing is absorbed between the two.", "The transition across r²SCAN's least direct gap, at Γ, is forbidden or nearly so: its Kane energy 2|p|²/m is under 0.01 eV. The first transition at that point whose mean Kane energy is 1 eV or more lies 0.09 eV higher.", "The polarisations' onsets lie close together: their spread, from where one reaches 1 per μm to where all do, is 0.06 eV.", "Up to 12 eV, the mean ε₂, smoothed by 0.1 eV, has peaks of 2.0 at 6.2 eV, 2.1 at 7.3 eV, 3.8 at 8.8 eV and 4.1 at 9.8 eV.", "The onsets share the error of HSE06's gap. In our tests on crystals other than halides to which it gave 4 to 6 eV, HSE06 missed 14 measured band gaps by 0.4 eV on average, nearly always too narrow, and 28 edges of absorption by as much, either way."]}, "run_times": {"this_property": ["HSE06 single point with band energies (11 atoms, 30 k-points, bands at 5 k-points): 11 s on 16 vCPUs (Intel Xeon).", "r²SCAN single point with independent-particle optics (11 atoms, 100 k-points, 95 bands, k·p interpolation between the k-points): 72 s on 4 vCPUs (Intel Xeon).", "r²SCAN single point with independent-particle optics (11 atoms, 100 k-points, 1 k-point for the optics, 32 empty bands): 22 s on 4 vCPUs (Intel Xeon).", "Together these used 9.2 vCPU-minutes."]}}